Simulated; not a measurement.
{"guest": "N", "face": "θ-CuAl₂(001)", "about": "N on the face and between the atoms under it. That bears on whether it gathers at the face of a growing film of CuAl2, or is buried in it. The face was cut from the crystal with a = 6.04, c = 4.87 Å, with Al outermost.", "coverage": "1 N atom in the cell, or 1.4 on each nm²", "method": "Plane-wave PAW DFT in VASP 6.6.1, with its usual datasets at 450 eV. rev-vdW-DF2 made the structures, from the proposals of the learned potential PET-MAD. RPBE, BEEF-vdW and r²SCAN+rVV10 are single points on those, with all lengths scaled to each one's own lattice. The face is an ideal one, in a small cell with no other defect, and energies are electronic unless they say otherwise. The slab is Al48Cu20, 11.9 Å thick with its lowest 24 atoms held, in a cell of 0.73 nm² by 25.7 Å. Its k-mesh is 3×3 for structures and 4×4 shifted for energies, which are extrapolated from a Gaussian smearing of 0.2 eV, and have a dipole correction. The slab's runs have no spin, and each state was tested for a magnet from one start in rev-vdW-DF2. Against rev-vdW-DF2's, lengths are +1.1% in RPBE, +0.4% in BEEF-vdW, -1.1% in r²SCAN+rVV10. A depth is measured from the surface that a ball of radius 4 Å traces as it rolls over the film's nuclei. An atom is on the face where that is negative, shallow down to 2.15 Å, and deep from there to 5 Å.", "search": "PET-MAD relaxed 146 starts of the atom, on the face and under it, and found 15 minima that leave the other atoms on their sites. DFT relaxed the lowest few of each zone. A zone's state is the lowest that ended there. Any structure in which whole planes of the film had slid was set aside, even if lower, since these values are for the unfaulted film. PET-MAD then tried 75 bands between near minima, and 48 pushes of the atom. A top is the highest saddle that DFT converged on the lowest route that was found between two states, and was followed down on both sides. A route may begin at any site on the face whose depth is less than −0.8 Å, since moves along the face are taken to be easier. A lower state or route may exist, and a hop this near the face needn't have the bulk's barrier.", "known_errors": ["Our check against measurements, mostly quoted ones, had only lone atoms in pure metals, with no halogen and only two on a lattice site. It added the interstitials' zero-point energies. For the deepest H's energy against the enthalpy of solution in the bulk, in 14 cases (H), rev-vdW-DF2 was off by a mean 0.11 eV (24% of their mean size), and by 21% in the changes between them, which met our mark. The first figure is 42% in RPBE, 52% in BEEF-vdW and 23% in r²SCAN+rVV10. For the face's state against the deepest, beside the enthalpy of segregation, in 15 cases (C, S, Si and H), rev-vdW-DF2 was off by a mean 0.29 eV (23% of their mean size), and by 56% in the changes between them, which missed our mark. The first figure is 25% in RPBE, 25% in BEEF-vdW and 30% in r²SCAN+rVV10. Those on a lattice site were off by 0.70 eV (50%) and 0.75 eV (79%), against measurements that we had marked beforehand as weak.", "For the barriers against measured ones, most of which are of diffusion in the bulk and were set beside the inner hop's, in 15 cases (C, H, N and O), rev-vdW-DF2 was off by a mean 0.24 eV (18% of their mean size), and by 34% in the changes between them, which missed our mark. The first figure is 17% in RPBE, 19% in BEEF-vdW and 19% in r²SCAN+rVV10.", "In random samples, the differences between a case's states and tops moved by a mean 0.01 eV (1% of their mean size) and at most 0.10 eV, in 174 cases, with two more k-points each way in rev-vdW-DF2. Lone atoms' formation energies then moved by a mean 0.01 eV (1% of their mean size) and at most 0.14 eV, in 171 cases. The Bader charges' grid wasn't tested.", "Our DFT code, a second code with its own datasets, differed on the energies between states and tops by a mean 0.02 eV (1% of their mean size) and at most 0.14 eV, in 122 cases, and in r²SCAN+rVV10 by a mean 0.02 eV (1% of their mean size) and at most 0.15 eV, in 122 cases. It didn't repeat the formation energies.", "On lattice sites, a larger slab moved those differences in rev-vdW-DF2 by a mean 0.11 eV (13% of their mean size) and at most 0.53 eV, in 18 cases, and the formation energies by a mean 0.09 eV (5% of their mean size) and at most 0.59 eV, in 20 cases.", "Between the atoms, a larger slab moved those differences in rev-vdW-DF2 by a mean 0.08 eV (4% of their mean size) and at most 0.37 eV, in 9 cases, and the formation energies by a mean 0.05 eV (4% of their mean size) and at most 0.20 eV, in 9 cases.", "With three times the starts, on the same potential, 1 of 119 states and 1 of 15 tops were new or over 0.05 eV lower."], "states": {"on the face": {"formation_energy_eV": {"from": "NH3 less 3/2 H2, in the gas", "rev-vdW-DF2": -0.57, "RPBE": -0.18, "BEEF-vdW": -0.5, "r²SCAN+rVV10": -0.62, "range": "0.44 eV, 94% of their mean size", "signs": "agree"}, "in_rev-vdW-DF2": {"depth_Å": -1.2, "height_over_the_clean_face's_outermost_atoms_Å": 1.06, "nearest_neighbours_Å": {"Al": [1.84, 1.84, 1.89]}, "bader_charge_e": -2.22, "largest_move_of_a_film_atom_Å": 0.67, "strain_energy_of_the_film_without_its_guests_on_the_structures_mesh_eV": 0.25, "wavenumbers_cm-1": "458 516 596", "it_and_its_neighbours_Å": "N 0.00 0.00 1.06; Al -0.66 -1.47 0.17; Al -0.66 1.46 0.15; Al 1.74 0.00 0.33"}}, "shallow": {"formation_energy_eV": {"from": "NH3 less 3/2 H2, in the gas", "rev-vdW-DF2": 0.13, "RPBE": 0.74, "BEEF-vdW": 0.37, "r²SCAN+rVV10": 0.37, "range": "0.61 eV, 152% of their mean size", "signs": "agree"}, "energy_over_that_on_the_face_eV": {"rev-vdW-DF2": 0.7, "RPBE": 0.92, "BEEF-vdW": 0.88, "r²SCAN+rVV10": 0.99, "range": "0.29 eV, 33% of their mean size", "signs": "agree"}, "in_rev-vdW-DF2": {"depth_Å": 1.16, "height_over_the_clean_face's_outermost_atoms_Å": -1.37, "nearest_neighbours_Å": {"Al": [1.83, 1.83, 1.93, 1.95]}, "bader_charge_e": -2.46, "largest_move_of_a_film_atom_Å": 0.23, "strain_energy_of_the_film_without_its_guests_on_the_structures_mesh_eV": 0.34, "wavenumbers_cm-1": "375 573 661", "it_and_its_neighbours_Å": "N 0.00 0.00 -1.37; Al 0.13 1.57 -2.30; Al 0.12 -1.56 -2.32; Al -1.26 -0.02 0.10; Al 1.39 -0.02 -0.01"}}, "deep": {"formation_energy_eV": {"from": "NH3 less 3/2 H2, in the gas", "rev-vdW-DF2": -0.25, "RPBE": 0.36, "BEEF-vdW": 0.0, "r²SCAN+rVV10": -0.11, "range": "0.61 eV, 339% of their mean size", "signs": "differ"}, "energy_over_that_on_the_face_eV": {"rev-vdW-DF2": 0.32, "RPBE": 0.54, "BEEF-vdW": 0.5, "r²SCAN+rVV10": 0.5, "range": "0.22 eV, 47% of their mean size", "signs": "agree"}, "in_rev-vdW-DF2": {"depth_Å": 3.31, "height_over_the_clean_face's_outermost_atoms_Å": -3.58, "nearest_neighbours_Å": {"Al": [1.87, 1.87, 1.91, 1.91]}, "bader_charge_e": -2.39, "largest_move_of_a_film_atom_Å": 0.17, "strain_energy_of_the_film_without_its_guests_on_the_structures_mesh_eV": 0.28, "wavenumbers_cm-1": "483 573 584", "it_and_its_neighbours_Å": "N 0.00 0.00 -3.58; Al 1.53 0.00 -4.66; Al -1.53 0.00 -4.67; Al 0.00 1.43 -2.32; Al 0.00 -1.42 -2.30"}}}, "barriers": {"rates": "By transition-state theory for one atom, at kT/h over the highest in free energy of the top and the two states, with no tunnelling or count of equivalent paths. Only that atom vibrates, harmonically and as in rev-vdW-DF2, with modes under 50 cm⁻¹ raised to that. At a top it has the two modes across its own motion.", "°C": [200, 300, 400], "from the face to the shallow state": {"route": "PET-MAD's route has 1 saddle. DFT tried the tops of 2 routes.", "inward": {"barrier_eV": {"rev-vdW-DF2": 1.47, "RPBE": 1.64, "BEEF-vdW": 1.58, "r²SCAN+rVV10": 1.72, "range": "0.25 eV, 16% of their mean size"}, "rev-vdW-DF2_zero_point_change_to_the_top_eV": -0.03, "rev-vdW-DF2_prefactor_at_300_°C_per_s": "8.4e+12", "log10_rate_constant_per_s": {"rev-vdW-DF2": [-2.5, 0.2, 2.1], "RPBE": [-4.2, -1.2, 0.9], "BEEF-vdW": [-3.7, -0.7, 1.3], "r²SCAN+rVV10": [-5.1, -1.9, 0.3], "range": [2.6, 2.1, 1.8]}}, "outward": {"barrier_eV": {"rev-vdW-DF2": 0.77, "RPBE": 0.72, "BEEF-vdW": 0.71, "r²SCAN+rVV10": 0.73, "range": "0.06 eV, 8% of their mean size"}, "rev-vdW-DF2_zero_point_change_to_the_top_eV": -0.03, "rev-vdW-DF2_prefactor_at_300_°C_per_s": "8.2e+12", "log10_rate_constant_per_s": {"rev-vdW-DF2": [5.0, 6.4, 7.4], "RPBE": [5.6, 6.9, 7.8], "BEEF-vdW": [5.7, 7.0, 7.9], "r²SCAN+rVV10": [5.4, 6.8, 7.7], "range": [0.7, 0.6, 0.5]}}, "top_in_rev-vdW-DF2": {"depth_Å": 0.41, "height_over_the_clean_face's_outermost_atoms_Å": -0.8, "nearest_neighbours_Å": {"Al": [1.84, 1.91, 1.92], "Cu": [2.15]}, "bader_charge_e": -2.2, "largest_move_of_a_film_atom_Å": 0.7, "strain_energy_of_the_film_without_its_guests_on_the_structures_mesh_eV": 0.59, "wavenumbers_cm-1": "464 637", "it_and_its_neighbours_Å": "N 0.00 0.00 -0.80; Al 0.59 -0.38 -2.50; Al -0.98 1.27 0.22; Al -0.71 -1.57 0.05; Cu 1.33 1.69 -0.86"}, "minima_on_its_two_sides_in_rev-vdW-DF2": {"outer": {"is": "on the face", "depth_Å": -0.16, "eV_against_the_top_on_the_structures_mesh": -0.66}, "inner": {"is": "shallow", "depth_Å": 1.11, "eV_against_the_top_on_the_structures_mesh": -0.77}}}, "from the shallow state to the deep state": {"route": "PET-MAD's route has 4 saddles, of which DFT tried the highest 4.", "inward": {"barrier_eV": {"rev-vdW-DF2": 0.8, "RPBE": 0.77, "BEEF-vdW": 0.78, "r²SCAN+rVV10": 0.83, "range": "0.06 eV, 8% of their mean size"}, "rev-vdW-DF2_zero_point_change_to_the_top_eV": -0.03, "rev-vdW-DF2_prefactor_at_300_°C_per_s": "8.5e+12", "log10_rate_constant_per_s": {"rev-vdW-DF2": [4.8, 6.2, 7.3], "RPBE": [5.0, 6.4, 7.4], "BEEF-vdW": [5.0, 6.4, 7.4], "r²SCAN+rVV10": [4.4, 6.0, 7.0], "range": [0.6, 0.4, 0.4]}}, "outward": {"barrier_eV": {"rev-vdW-DF2": 1.17, "RPBE": 1.15, "BEEF-vdW": 1.15, "r²SCAN+rVV10": 1.31, "range": "0.16 eV, 13% of their mean size"}, "rev-vdW-DF2_zero_point_change_to_the_top_eV": -0.04, "rev-vdW-DF2_prefactor_at_300_°C_per_s": "9.2e+12", "log10_rate_constant_per_s": {"rev-vdW-DF2": [0.9, 3.0, 4.5], "RPBE": [1.0, 3.1, 4.6], "BEEF-vdW": [1.0, 3.1, 4.6], "r²SCAN+rVV10": [-0.7, 1.8, 3.5], "range": [1.7, 1.3, 1.1]}}, "top_in_rev-vdW-DF2": {"depth_Å": 2.17, "height_over_the_clean_face's_outermost_atoms_Å": -2.37, "nearest_neighbours_Å": {"Al": [1.89, 1.89, 1.96, 2.17]}, "bader_charge_e": -2.35, "largest_move_of_a_film_atom_Å": 0.49, "strain_energy_of_the_film_without_its_guests_on_the_structures_mesh_eV": 0.81, "wavenumbers_cm-1": "486 561", "it_and_its_neighbours_Å": "N 0.00 0.00 -2.37; Al 0.94 -1.64 -2.28; Al 0.94 1.64 -2.28; Al -1.95 0.00 -2.17; Al -0.26 0.01 -4.53"}, "minima_on_its_two_sides_in_rev-vdW-DF2": {"outer": {"is": "shallow", "depth_Å": 1.63, "eV_against_the_top_on_the_structures_mesh": -0.7}, "inner": {"is": "deep", "depth_Å": 2.93, "eV_against_the_top_on_the_structures_mesh": -0.29}}}}, "run_times": ["rev-vdW-DF2 single points on a crystal at several volumes in VASP (6 atoms): 532 s on 16 vCPUs (AMD EPYC).", "RPBE single points on a crystal at several volumes in VASP (6 atoms): 125 s on 16 vCPUs (AMD EPYC).", "BEEF-vdW single points on a crystal at several volumes in VASP (6 atoms): 625 s on 16 vCPUs (AMD EPYC).", "r²SCAN+rVV10 single points on a crystal at several volumes in VASP (6 atoms): 693 s on 16 vCPUs (AMD EPYC).", "a search with the learned potential PET-MAD, 6 runs (68 to 69 atoms): 3 to 3,459 s each on 16 vCPUs (AMD EPYC, Intel Xeon).", "rev-vdW-DF2 relaxation of a slab in VASP, with the learned potential PET-MAD choosing the steps, 13 runs (68 to 69 atoms): 337 to 1,234 s each on 16 vCPUs (AMD EPYC, Intel Xeon).", "rev-vdW-DF2 single point on a slab in VASP, with Bader's charges by critic2, 7 runs (68 to 69 atoms): 382 to 663 s each on 16 vCPUs (AMD EPYC, Intel Xeon).", "RPBE, BEEF-vdW and r²SCAN+rVV10 single points on a slab in VASP, 6 runs (68 to 69 atoms): 2,288 to 6,349 s each on 16 vCPUs (AMD EPYC).", "rev-vdW-DF2 test for spin in VASP (68 atoms): 2,000 s on 16 vCPUs (AMD EPYC).", "rev-vdW-DF2 test for spin, force constants of a guest, and single point without it in VASP, 5 runs (69 atoms): 2,098 to 8,617 s each on 16 vCPUs (AMD EPYC, Intel Xeon).", "rev-vdW-DF2 search for a saddle in VASP, with the learned potential PET-MAD choosing the steps, 9 runs (69 atoms): 790 to 2,103 s each on 16 vCPUs (AMD EPYC, Intel Xeon).", "rev-vdW-DF2 band between two minima in VASP, with the learned potential PET-MAD choosing the steps, 5 runs (69 atoms): 1,858 to 7,125 s each on 32 vCPUs (AMD EPYC, Intel Xeon).", "rev-vdW-DF2 relaxations from a saddle's two sides in VASP, with the learned potential PET-MAD choosing the steps, 3 runs (69 atoms): 1,939 to 2,832 s each on 16 vCPUs (AMD EPYC, Intel Xeon).", "rev-vdW-DF2 relaxation of a molecule, and its single points in four functionals, in VASP, 2 runs (2 to 4 atoms): 132 to 197 s each on 16 vCPUs (AMD EPYC, Intel Xeon)."]}